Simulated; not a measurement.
{"formula": "C16H8N6", "space_group": "P2_1/c", "property": "Bader charges", "method": {"name": "r²SCAN+rVV10, with Bader's analysis of the density", "program": "our DFT code", "known_error": "In our tests on over 100 crystals, our DFT code's and VASP's mean charges of an element differed by 0.01 e in the median, and by about 0.3 e at most, in perchlorates, where our DFT code's match a calculation with all the electrons."}, "notes": ["Sites are numbered by element in the order of the structure's list, and are given only where an element's atoms differ by 0.05 e or more.", "A Bader charge is not an oxidation state: in a salt it's usually smaller, and in an alloy it also counts how the atoms share the space.", "Our own script averages the atoms' charges, and gives any maximum of the density on a bond between two like atoms of a non-metal or metalloid to those atoms."], "caution": "The crystal's structure or ground state is in some doubt; see the notes after the results.", "structure": {"cell": {"a": 4.748, "b": 12.051, "c": 11.137, "beta": 91.67}, "sites": [["C", "4e", 0.0161, 0.1709, 0.165], ["C", "4e", 0.0474, 0.1486, 0.509], ["C", "4e", 0.1338, 0.7351, 0.0183], ["C", "4e", 0.149, 0.6739, 0.4411], ["C", "4e", 0.1931, 0.2415, 0.6946], ["C", "4e", 0.21, 0.1511, 0.616], ["C", "4e", 0.3349, 0.581, 0.4726], ["C", "4e", 0.3918, 0.0605, 0.6441], ["H", "4e", 0.0057, 0.0996, 0.2237], ["H", "4e", 0.0689, 0.0798, 0.4477], ["H", "4e", 0.2611, 0.7331, 0.1004], ["H", "4e", 0.3166, 0.2419, 0.7779], ["N", "4e", 0.2858, 0.0173, 0.919], ["N", "4e", 0.4643, 0.0147, 0.3335], ["N", "4e", 0.4546, 0.0995, 0.9466]], "relaxed_in": "r²SCAN+rVV10", "starting_structure": "a measured one from the Crystallography Open Database"}, "values": {"mean_charges_e": {"C": 0.26, "H": 0.1, "N": -0.83}, "charges_of_unlike_sites_e": {"C1": -0.01, "C2": 0.0, "C3": 0.0, "C4": 0.0, "C5": 0.0, "C6": 0.08, "C7": 1.05, "C8": 0.93, "N1": -0.59, "N2": -1.28, "N3": -0.6}, "mean_basin_volumes_Å3": {"C": 10.3, "H": 6.0, "N": 16.7}}, "ground_state": {"method": "r²SCAN+rVV10", "program": "our DFT code", "energy_above_hull_meV_per_atom": 347, "magnetic_order": "none"}, "notes_on_the_results": {"notes": ["The remaining notes are on the crystal's structure and ground state.", "Its volume ends 7% smaller than in the measured structure from which it began. The calculation leaves out thermal and zero-point expansion.", "In our tests on crystals of molecules, so narrow a gap in r²SCAN+rVV10 was typically 25 to 40% narrower than HSE06's, which may itself be too narrow."]}, "run_times": {"this_property": ["Our DFT code, r²SCAN+rVV10 single point with Bader charges (60 atoms, 72 k-points): 87 s on 16 vCPUs (Intel Xeon)."]}}